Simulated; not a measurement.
{"formula": "Cs4USe5", "space_group": "I4", "property": "band gap", "method": {"name": "HSE06, without phonons or spin–orbit coupling, but for the values that name the coupling", "program": "dft", "known_error": "In our three tests on gaps that end in an empty f level, HSE06 without spin–orbit coupling lay 0 to 1.1 eV above the measured optical gap."}, "notes": ["HSE06's band edges were sought on its k-mesh, at points where the ground state's bands lie at or near their edges, and where its own levels pointed to a narrower gap. So a place that symmetry doesn't fix is usually taken from those bands, and is only rough.", "The change that spin–orbit coupling makes to the gap is from HSE06 made self-consistent with it.", "Coordinates of k are in the reciprocal axes of the conventional cell."], "structure": {"cell": {"a": 10.685, "c": 6.951}, "sites": [["Cs", "8c", 0.0788, 0.3116, 0], ["U", "2a", 0, 0, 0.468], ["Se", "2a", 0, 0, 0.0905], ["Se", "8c", 0.0886, 0.2304, 0.5026]], "relaxed_in": "r²SCAN+rVV10", "starting_structure": "a calculated one from the Open Quantum Materials Database"}, "values": {"band_gap_eV": 1.76, "gap_type": "indirect", "valence_top_at": "zone-boundary point k = (1, 0, 0)", "conduction_bottom_at": "near k = (0, 0, 0.4)", "least_direct_gap_eV": 1.87, "least_direct_gap_at": "near k = (0.67, 0, 0.4)", "band_gap_with_spin_orbit_eV": 1.38, "least_direct_gap_with_spin_orbit_eV": 1.48}, "ground_state": {"method": "r²SCAN+rVV10", "program": "dft", "energy_above_hull_meV_per_atom": 76, "band_gap_eV": 0.86, "band_gap_with_spin_orbit_eV": 0.64, "magnetic_order": "none"}, "notes_on_the_results": {"notes": ["The remaining notes are on the crystal's structure and ground state.", "Another structure of this formula, one built by analogy with a form of K₄UO₅, in space group P-1, lies 54 meV per atom below the crystal."]}, "run_times": {"this_property": ["HSE06 single point with band energies, 3 runs (10 atoms): from 1.8 min (3×3×3 k-mesh, bands at 4 k-points) to 8.7 min (45 k-points, bands at 4 k-points) on 16 vCPUs (Intel Xeon), summing to 15 min.", "HSE06+SOC single point with band energies (10 atoms, 3×3×3 k-mesh, bands at 4 k-points): 7.0 min on 32 vCPUs (Intel Xeon).", "Together these used 7.9 vCPU-hours."]}}